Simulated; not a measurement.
{"formula": "Tl4CdI6", "space_group": "P4/mnc", "property": "relaxed structure and ground state", "method": {"name": "r²SCAN", "program": "VASP 6.6.1", "in_general": "The crystal is relaxed with density functional theory in VASP, a plane-wave PAW code, using r²SCAN, a meta-GGA functional, with spin. DFT starts from a learned potential's guess (PET-MAD or PET-OMat) where that lies near the starting structure, and from the starting structure too where the guess goes far. A few collinear magnetic orders are tried wherever a moment survives, and the relaxation keeps the starting symmetry unless such an order lowers it. All this is at 0 K, for perfectly ordered crystals, without zero-point energy, spin–orbit coupling, a Hubbard U or long-range dispersion forces. VASP gives the energies, forces and stresses, and our own optimiser moves the atoms and the cell, with the stress corrected for the finite cutoff.", "caveats": ["Spin–orbit coupling, which is left out, may narrow this gap. In our tests on 202 insulators with thallium, pooled over methods from PBE and r²SCAN to hybrids and G₀W₀, it took 0.15 eV off the gap in the median, and up to 1.0."]}, "values": {"volume_Å3_per_atom": 38.57, "density_g_per_cm3": 6.62, "formation_energy_eV_per_atom": -0.757, "cohesive_energy_eV_per_atom": 2.29, "band_gap_eV": 2.5, "least_direct_gap_eV": 2.5, "magnetic_order": "none"}, "structure": {"cell": {"a": 9.288, "c": 9.836}, "sites": [["Tl", "8g", 0.1505, 0.6505, 0.25], ["Cd", "2a", 0, 0, 0], ["I", "4e", 0, 0, 0.2905], ["I", "8h", 0.1371, 0.3093, 0]], "relaxed_in": "r²SCAN", "starting_structure": "a measured one from the Crystallography Open Database", "before_relaxation": {"space_group": "P4/mnc", "cell": {"a": 9.229, "c": 9.605}, "sites": [["Tl", "8g", 0.1466, 0.6466, 0.25], ["Cd", "2a", 0, 0, 0], ["I", "4e", 0, 0, 0.289], ["I", "8h", 0.1411, 0.3157, 0]]}}, "measured": ["Measured at an unlisted temperature: a = 9.229 Å and c = 9.605 Å (Wang et al., Crystal Growth & Design, 2014; COD 4510234). The relaxed volume is 3.7% larger. In the measured cell, the relaxed fractional coordinates put every atom within 0.07 Å of its measured place."], "notes_on_the_results": {"notes": ["Relaxed Tl₄CdI₆: space group P4/mnc, 22 atoms in the primitive cell, 38.57 Å³ per atom, 6.62 g/cm³", "Neighbours: Tl has 8 I at 3.48 to 4.01 Å and 1 Tl at 3.95 Å. Cd has 6 I (2 at 2.86 and 4 at 3.14 Å) [CdI₆ octahedron]. I1 has 1 Cd at 2.86 Å and 4 Tl at 3.56 Å. I2 has 1 Cd at 3.14 Å and 6 Tl (2 at 3.48, 2 at 3.65 and 2 at 4.01 Å).", "Formation energy: −0.757 eV per atom, from hcp Tl (space group P6_3/mmc), hcp Cd (space group P6_3/mmc) and solid I₂ (space group Cmce).", "Magnetism: no moments survive from a start with parallel spins.", "Band gap (r²SCAN): 2.50 eV, direct, at Γ. Spin–orbit coupling, which is left out, may narrow this gap. In our tests on 202 insulators with thallium, pooled over methods from PBE and r²SCAN to hybrids and G₀W₀, it took 0.15 eV off the gap in the median, and up to 1.0."]}, "run_times": {"this_calculation": ["VASP, r²SCAN single point (22 atoms, 8 k-points, spin-polarised, light settings): 11 min on 4 vCPUs (Intel Xeon).", "The learned potential PET-OMat, finite-difference Hessian to precondition DFT's relaxation, 2 runs (22 atoms): 10 to 13 s each on 4 vCPUs (Intel Xeon).", "VASP, r²SCAN relaxation, 2 runs (22 atoms, 3 steps): 5.5 min (8 k-points) and 9.2 min (36 k-points) on 16 vCPUs (AMD EPYC).", "VASP, r²SCAN single point with band energies (22 atoms, 3×3×3 k-mesh, bands at 57 k-points): 16 min on 16 vCPUs (Intel Xeon).", "Together these used 8.9 vCPU-hours."]}}